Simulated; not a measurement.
{"formula": "Mo2Ni", "space_group": "I4/mmm", "property": "electric field gradients and quadrupole couplings", "method": {"name": "r²SCAN", "program": "our DFT code", "known_error": "In our tests on 74 crystals, 83 quadrupole couplings of various elements lay typically 10% from the measured ones, and within 25% four times in five, though small ones can be far off."}, "notes": ["The gradients are for atoms at rest. Vzz is the tensor's principal value of largest size. A coupling is the size of eQVzz/h, for the isotope's tabulated quadrupole moment Q (Stone, IAEA, INDC(NDS)-0833, 2021).", "The gradient at Ni is less sure than the known error says. In our repeats of gradients over 0.3 × 10²¹ V/m² that passed our other checks, our DFT code's and VASP's sizes differed by over a quarter at 17 of 48 sites of Ni and 12 of 44 of Ir, against 4% of all others."], "caution": "Some of these results are doubtful; see the notes after them.", "structure": {"cell": {"a": 2.615, "c": 12.16}, "sites": [["Mo", "4e", 0, 0, 0.3451], ["Ni", "2a", 0, 0, 0]], "relaxed_in": "r²SCAN", "starting_structure": "a calculated one from the Alexandria database"}, "values": {"sites": {"Mo": {"Vzz_1e21_V_per_m2": -2.32, "asymmetry": 0.0, "Vzz_axis": "along c", "isotope": "95Mo", "quadrupole_coupling_size_MHz": 1.23, "highest_NQR_line_MHz": 0.37}, "Ni": {"Vzz_1e21_V_per_m2": -1.61, "asymmetry": 0.0, "isotope": "61Ni", "quadrupole_coupling_size_MHz": 6.29, "highest_NQR_line_MHz": 3.15}}}, "ground_state": {"method": "r²SCAN", "program": "our DFT code", "energy_above_hull_meV_per_atom": 105, "magnetic_order": "none"}, "notes_on_the_results": {"notes": ["By Löwdin's projections, Mo's d orbitals hold 5.33 electrons, and dxy + dx²−y² − (dxz + dyz)/2 − dz² is +0.10, with z along the axis of Vzz. These counts move charge from anions to cations, so they compare only between sites with like neighbours, and to about 0.03 electron. A positive imbalance makes Vzz more positive, but uneven p orbitals, which aren't counted, often outweigh it.", "At Ni, a coarser mesh of k-points may change the gradient by up to a quarter, or by 0.04 × 10²¹ V/m² where it is small."]}, "run_times": {"this_property": ["Our DFT code, r²SCAN single point with electric field gradients (3 atoms, 25,000 k-points): 15 s on 16 vCPUs (Intel Xeon).", "Our DFT code, r²SCAN single point with electric field gradients (3 atoms, 11,979 k-points): 34 s on 4 vCPUs (Intel Xeon).", "Our DFT code, r²SCAN single point (3 atoms, 5,400 k-points): 29 s on 4 vCPUs (Intel Xeon).", "Together these used 8.2 vCPU-minutes."]}}